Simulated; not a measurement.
{"material": "amorphous Si₈₄Sr₁₆ oxynitride with 57% N", "family": "silicate glasses and oxynitrides", "design": {"base": "Si", "second": "Sr", "second_percent": 16, "third": null, "third_percent": 0, "fourth": null, "fourth_percent": 0, "nitrogen": 57}, "nominal_atomic_percent": {"N": 33.56, "O": 25.32, "Si": 34.54, "Sr": 6.58}, "method": "One cell of this glass, which learned potentials quenched from the melt and DFT then relaxed. One cell's values scatter about the glass's. Springs kept the hot anions from pairing. So fast a quench leaves more disorder than a real glass has, and the composition may really crystallise or unmix. VASP then calculated the cells in r²SCAN+rVV10 at one k-point, without spin. A cell counts as relaxed if no force is over 0.15 eV/Å. A learned potential proposes how the ions follow a strain or a field, and directions in which it slides are pinned. That can leave one cell's modulus a fifth too high. The moduli are Voigt's averages, an upper bound. Neighbours are counted within 1.32 times the cation's usual distance to its three nearest anions, and their means are over the cations. The mean bond length averages each kind of bond's median. The formation energy is from the elements' crystals and molecules, whose runs had their own cutoff and k-meshes, with no correction. The electrons' responses are plain r²SCAN's. The spectrum is of independent electrons on a finer mesh, with the empty bands raised by HSE06's shift. Tauc's line is fitted where α is 30,000 to 200,000 per cm, and no gap is given where it ends well below the cells' lowest transitions. The index is at 633 nm, from ε∞ in a finite field, with that spectrum's dispersion.", "check_against_measurements": {"summary": "Against measurements on dense films and bulk glasses of oxides and oxynitrides, this method's mean error, and its root-mean-square error in a change, were: density 1% low and 5% (45 cases); Young's modulus 18% low and 21% (29 cases); index 1% high and 3% (34 cases); dielectric constant κ 3% low and 37% (76 cases); Tauc gap 13% low and 23% (31 cases, and 1 with no value). Over amorphous materials of all sorts, they were 1% high and 2% for 50 bond lengths, and 1% high and 13% for 53 coordination numbers. No formation energy or thermal conductivity was compared.", "properties": {"density": {"bar": "met", "least_change_taken_as_resolved": "12%"}, "Young's modulus": {"bar": "missed, with an error in a change of 21% (23% among films), against a bar of 11% and 64% for predicting no change", "least_change_taken_as_resolved": "26%"}, "refractive index": {"bar": "missed, with an error in a change of 4.1% among films, against a bar of 3.5% and 19% for predicting no change", "least_change_taken_as_resolved": "7%"}, "dielectric constant κ": {"bar": "missed, with an error in a change of 37% (45% among films), against a bar of 15% and 90% for predicting no change", "least_change_taken_as_resolved": "57%"}, "Tauc gap": {"bar": "missed, with an error in a change of 23%, against a bar of 9% and 39% for predicting no change", "least_change_taken_as_resolved": "26%"}, "mean bond length": {"bar": "missed, with an error in a change of 2.7% among films, against a bar of 2% and 22% for predicting no change", "least_change_taken_as_resolved": "4%"}, "mean coordination number": {"bar": "missed, with an error in a change of 13% (15% among films), against a bar of 10% and 69% for predicting no change", "least_change_taken_as_resolved": "17%"}}}, "atoms_in_the_cell": {"N": 34, "O": 25, "Si": 35, "Sr": 6}, "density_g_per_cm3": 3.094, "youngs_modulus_gpa": 124.076, "mean_coordination": 4.415, "mean_bond_length_angstrom": 1.935, "formation_energy_ev_per_atom": -1.844, "static_dielectric_constant": 8.653, "refractive_index": 1.819, "tauc_gap_ev": 4.858, "bulk_modulus_gpa": 85.269, "shear_modulus_gpa": 49.335, "electronic_dielectric_constant": 3.229, "hse06_gap_between_levels_at_gamma_ev": 4.15, "failures": [], "structure_from_the_learned_potential": {"cubic_cell_side_angstrom": 10.87, "positions_angstrom": {"N": [[1.84, 4.565, 7.004], [8.777, 3.773, 9.704], [1.133, 4.934, 9.483], [6.036, 9.452, 3.723], [2.432, 6.426, 1.922], [0.096, 7.034, 2.786], [3.539, 3.176, 5.041], [5.457, 9.937, 6.75], [8.89, 7.908, 1.64], [2.441, 1.739, 6.786], [7.818, 0.745, 6.633], [1.761, 7.306, 8.523], [10.796, 1.97, 3.071], [9.686, 6.677, 8.813], [5.5, 1.766, 6.605], [4.261, 4.365, 1.057], [3.081, 3.333, 9.46], [1.218, 0.267, 4.949], [6.368, 4.626, 3.299], [8.135, 9.189, 9.328], [2.147, 9.202, 0.815], [2.306, 6.313, 4.623], [9.042, 4.006, 4.279], [0.309, 2.219, 9.064], [9.556, 4.459, 7.13], [9.099, 8.805, 6.738], [0.413, 7.105, 0.129], [2.397, 10.015, 7.527], [3.966, 0.218, 4.818], [3.424, 6.998, 10.674], [6.945, 4.745, 0.441], [3.942, 8.311, 5.757], [1.731, 2.939, 0.717], [10.736, 9.967, 2.745]], "O": [[10.609, 6.339, 5.82], [3.892, 5.688, 8.351], [0.486, 0.573, 0.749], [6.876, 10.47, 0.491], [8.693, 1.021, 9.855], [9.392, 0.128, 4.742], [8.088, 2.965, 1.924], [0.512, 3.544, 5.375], [4.418, 1.78, 0.445], [8.099, 6.289, 5.618], [1.141, 8.368, 6.078], [7.246, 5.566, 8.453], [0.742, 4.545, 3.083], [10.85, 9.07, 8.595], [2.412, 9.003, 3.824], [10.647, 0.268, 7.031], [2.322, 0.302, 2.514], [9.974, 2.678, 0.575], [7.146, 2.074, 4.189], [9.519, 5.208, 1.128], [4.31, 8.353, 8.555], [9.193, 8.248, 4.303], [6.347, 0.469, 8.977], [5.304, 6.478, 1.704], [7.199, 3.718, 6.165]], "Si": [[2.153, 3.221, 5.981], [1.196, 10.265, 1.594], [9.714, 2.29, 9.78], [0.226, 4.914, 6.509], [9.995, 8.41, 2.878], [3.976, 9.239, 7.214], [7.602, 3.493, 3.378], [9.238, 10.596, 6.349], [7.004, 2.098, 5.824], [0.462, 6.491, 9.441], [1.273, 8.705, 7.69], [8.489, 4.04, 0.602], [5.846, 4.817, 1.687], [1.323, 3.213, 9.891], [3.436, 3.016, 0.34], [3.952, 1.681, 5.773], [8.782, 5.129, 8.581], [2.544, 10.618, 4.037], [8.496, 4.664, 5.796], [0.42, 2.07, 1.364], [1.413, 0.387, 6.685], [9.352, 7.446, 5.706], [3.383, 7.121, 9.031], [5.056, 9.661, 5.016], [1.429, 6.061, 3.225], [7.596, 10.654, 9.93], [6.272, 0.371, 7.368], [3.806, 5.998, 1.116], [10.644, 3.512, 3.839], [1.97, 7.576, 0.713], [10.093, 6.713, 1.303], [10.771, 0.393, 3.902], [2.575, 4.686, 8.555], [9.33, 8.464, 8.47], [2.404, 7.909, 5.066]], "Sr": [[4.454, 10.426, 1.141], [4.524, 5.368, 5.304], [5.982, 3.474, 9.3], [7.74, 0.081, 2.646], [7.055, 7.27, 3.315], [7.007, 7.218, 10.406]]}}, "structure_relaxed_by_dft": {"cubic_cell_side_angstrom": 10.858, "positions_angstrom": {"N": [[1.845, 4.574, 6.979], [8.759, 3.758, 9.679], [1.132, 4.916, 9.452], [6.021, 9.429, 3.706], [2.449, 6.432, 1.944], [0.088, 7.011, 2.796], [3.57, 3.206, 5.038], [5.466, 9.918, 6.742], [8.879, 7.883, 1.632], [2.45, 1.754, 6.76], [7.821, 0.755, 6.656], [1.755, 7.304, 8.519], [10.779, 1.969, 3.068], [9.673, 6.676, 8.801], [5.499, 1.764, 6.613], [4.257, 4.357, 1.051], [3.075, 3.318, 9.444], [1.226, 0.284, 4.938], [6.354, 4.613, 3.298], [8.12, 9.183, 9.303], [2.111, 9.196, 0.784], [2.3, 6.318, 4.632], [9.03, 4.002, 4.274], [0.304, 2.194, 9.048], [9.554, 4.457, 7.122], [9.091, 8.805, 6.731], [0.42, 7.06, 0.141], [2.404, 10.014, 7.527], [3.974, 0.232, 4.798], [3.413, 6.991, 10.668], [6.954, 4.728, 0.445], [3.935, 8.319, 5.756], [1.729, 2.918, 0.711], [10.723, 9.952, 2.745]], "O": [[10.592, 6.342, 5.798], [3.889, 5.683, 8.347], [0.445, 0.575, 0.737], [6.848, 10.407, 0.497], [8.659, 1.017, 9.873], [9.378, 0.136, 4.745], [8.064, 2.928, 1.929], [0.514, 3.538, 5.365], [4.429, 1.775, 0.44], [8.086, 6.289, 5.609], [1.138, 8.371, 6.076], [7.228, 5.571, 8.449], [0.759, 4.533, 3.081], [10.837, 9.073, 8.598], [2.421, 9.007, 3.816], [10.646, 0.276, 7.019], [2.31, 0.306, 2.487], [9.953, 2.689, 0.569], [7.137, 2.065, 4.202], [9.516, 5.175, 1.143], [4.305, 8.349, 8.563], [9.172, 8.255, 4.291], [6.319, 0.457, 8.986], [5.316, 6.471, 1.684], [7.193, 3.723, 6.166]], "Si": [[2.167, 3.235, 5.957], [1.171, 10.258, 1.575], [9.693, 2.278, 9.756], [0.229, 4.923, 6.502], [9.982, 8.393, 2.869], [3.982, 9.238, 7.219], [7.586, 3.478, 3.38], [9.233, 10.59, 6.357], [7.001, 2.099, 5.84], [0.458, 6.475, 9.431], [1.274, 8.712, 7.692], [8.491, 4.003, 0.6], [5.848, 4.801, 1.68], [1.316, 3.192, 9.872], [3.431, 3.004, 0.337], [3.965, 1.693, 5.754], [8.765, 5.12, 8.571], [2.549, 10.628, 4.019], [8.491, 4.667, 5.795], [0.41, 2.07, 1.365], [1.423, 0.402, 6.681], [9.332, 7.454, 5.697], [3.372, 7.115, 9.026], [5.048, 9.652, 5.008], [1.432, 6.056, 3.232], [7.572, 10.63, 9.925], [6.269, 0.367, 7.372], [3.806, 5.991, 1.118], [10.633, 3.511, 3.831], [1.964, 7.565, 0.719], [10.082, 6.682, 1.308], [10.757, 0.392, 3.901], [2.573, 4.665, 8.531], [9.323, 8.456, 8.459], [2.402, 7.917, 5.061]], "Sr": [[4.423, 10.383, 1.053], [4.545, 5.411, 5.308], [5.976, 3.464, 9.305], [7.71, 0.068, 2.651], [7.045, 7.254, 3.327], [7.02, 7.246, 10.433]]}}, "run_times": ["melt and quench on the learned potential PET-MAD-S 1.6 (with VASP's single points, to correct its pressure), 6 runs (100 to 102 atoms): 5,305 to 8,154 s each on 4 vCPUs (AMD EPYC).", "r²SCAN+rVV10 relaxation in VASP, 6 runs (100 to 102 atoms): 399 to 1,129 s each on 16 vCPUs (AMD EPYC).", "r²SCAN response to a field in VASP, 4 runs (100 to 102 atoms): 742 to 1,281 s each on 16 vCPUs (AMD EPYC, Intel Xeon).", "r²SCAN+rVV10 force constants in VASP, 4 runs (100 to 102 atoms): 512 to 642 s each on 16 vCPUs (AMD EPYC, Intel Xeon).", "r²SCAN+rVV10 elastic constants in VASP, 6 runs (100 to 102 atoms): 845 to 1,107 s each on 16 vCPUs (AMD EPYC, Intel Xeon).", "HSE06 levels in VASP, 4 runs (100 to 102 atoms): 105 to 164 s each on 16 vCPUs (AMD EPYC, Intel Xeon).", "r²SCAN optical spectrum in VASP, 4 runs (100 to 102 atoms): 465 to 1,091 s each on 16 vCPUs (AMD EPYC, Intel Xeon)."]}